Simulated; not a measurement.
{"formula": "La2O2(O2)", "space_group": "C2/m", "property": "effective masses", "method": {"name": "r²SCAN without spin–orbit coupling or phonons, as the bare bands' conductivity masses, averaged over each edge's carriers at 300 K", "program": "The DFT code and BoltzTraP2 26.3.1", "known_error": "In our tests against HSE06 with spin–orbit coupling, r²SCAN's mean masses were 8% off for the electrons of 12 semiconductors and 13% off for the holes of nine, which were mostly too light."}, "notes": ["A carrier's mass is the harmonic mean over directions.", "The distance to the next band is the least at one k-point, among the states within 0.1 eV of the edge.", "Coordinates of k are in the reciprocal axes of the conventional cell.", "The remaining notes are on the crystal's structure and ground state.", "The gap in r²SCAN is typically 20 to 30% too narrow, by our tests."], "caution": "The crystal's structure or ground state is in some doubt; see the notes after the results.", "values": {"electron_mass_mₑ": 0.91, "electron_masses_by_direction_mₑ": {"along b": 0.49, "at 19° from c": 1.1, "at 19° from the normal to the bc plane": 2.9}, "electron_density_of_states_mass_mₑ": 1.7, "effective_density_of_conduction_states_at_300_K_per_cm3": 5.6e+19, "conduction_bottom_at": "near k = (0, 0.53, 0)", "distance_to_the_next_conduction_band_eV": 0.57, "hole_mass_mₑ": 2.6, "hole_masses_by_direction_mₑ": {"along b": 1.5, "at 25° from a": 2.4, "at 25° from the normal to the ab plane": 12}, "hole_density_of_states_mass_mₑ": 3.9, "effective_density_of_valence_states_at_300_K_per_cm3": 1.9e+20, "valence_top_at": "zone-boundary point k = (1, 0, 0)", "distance_to_the_next_valence_band_eV": 0.29}, "structure": {"cell": {"a": 6.339, "b": 4.373, "c": 6.587, "beta": 93.94}, "sites": [["La", "4i", 0.1978, 0, 0.7335], ["O", "4g", 0, 0.3312, 0], ["O", "4i", 0.1787, 0, 0.3673]], "relaxed_in": "r²SCAN", "starting_structure": "a calculated one from the Alexandria database"}, "ground_state": {"method": "r²SCAN", "program": "dft", "energy_above_hull_meV_per_atom": 37, "magnetic_order": "none"}, "notes_on_the_results": {"notes": ["The remaining notes are on the crystal's structure and ground state.", "The crystal lies 37 meV per atom above another structure of this formula, one built by analogy with a form of NdO₂, in space group C2/m too but with its atoms arranged differently."]}, "run_times": {"this_property": ["r²SCAN single point with band energies, 5 runs (6 atoms, 108 k-points): from 6 s (bands at 260 k-points) to 10 s (bands at 320 k-points) on 4 vCPUs (AMD EPYC), summing to 43 s.", "BoltzTraP2, band interpolation and Boltzmann transport (6 atoms, 3 bands, 680 irreducible k-points): 11 s on 4 vCPUs (Intel Xeon).", "Together these used 3.6 vCPU-minutes."]}}